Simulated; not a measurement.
{"formula": "V3SCl7", "space_group": "Cm", "property": "electric field gradients and quadrupole couplings", "method": {"name": "r²SCAN+U+rVV10 (U = 1 eV on V)", "program": "dft", "known_error": "In our tests on 74 crystals, none a known magnet or with a U, 83 quadrupole couplings lay typically 10% from the measured ones, but small ones can be far off, and in four salts with nearly degenerate d orbitals Fe's Mössbauer splittings were mostly 1.6 to 3 times too large."}, "notes": ["The gradients are for atoms at rest. Vzz is the tensor's principal value of largest size. A coupling is the size of eQVzz/h, for the isotope's tabulated quadrupole moment Q (Stone, IAEA, INDC(NDS)-0833, 2021). A site's number counts its element's sites in the structure's order.", "The gradients are those of the magnetic state, whose order, uneven filling of the orbitals or slight distortion can give a site a gradient or an asymmetry that the structure's symmetry forbids. Where it makes a site's atoms differ, the largest is given. An NQR line leaves out the hyperfine field of that order, which would split it.", "The remaining notes are on the crystal's structure and ground state.", "In our tests on five chlorides and bromides, the gap in r²SCAN with a U was up to 1.5 eV too narrow.", "r²SCAN+U+rVV10 can choose the wrong magnetic order, or give one to a crystal that really has none.", "With a U, an order of the d orbitals can distort a crystal far more than it really does."], "caution": "The crystal's structure or ground state is in some doubt; see the notes after the results.", "structure": {"cell": {"a": 12.144, "b": 6.902, "c": 5.75, "beta": 90.56}, "sites": [["V", "2a", 0, 0, 0], ["V", "4b", 0.2432, 0.2386, 0.9935], ["S", "2a", 0.1629, 0, 0.7597], ["Cl", "2a", 0.3237, 0, 0.2411], ["Cl", "2a", 0.6653, 0, 0.7736], ["Cl", "2a", 0.8286, 0, 0.2412], ["Cl", "4b", 0.0815, 0.242, 0.2354], ["Cl", "4b", 0.4111, 0.2568, 0.775]], "relaxed_in": "r²SCAN+U+rVV10 (U = 1 eV on V)", "starting_structure": "a calculated one from the Alexandria database"}, "values": {"sites": {"V1": {"Vzz_1e21_V_per_m2": -8.57, "asymmetry": 0.03, "isotope": "51V", "quadrupole_coupling_size_MHz": 10.8, "highest_NQR_line_MHz": 2.31}, "V2": {"Vzz_1e21_V_per_m2": 6.58, "asymmetry": 0.55, "isotope": "51V", "quadrupole_coupling_size_MHz": 8.27, "highest_NQR_line_MHz": 1.72}, "S": {"Vzz_1e21_V_per_m2": 0.68, "asymmetry": 0.59, "isotope": "33S", "quadrupole_coupling_size_MHz": 1.15, "highest_NQR_line_MHz": 0.605}, "Cl1": {"Vzz_1e21_V_per_m2": -11.2, "asymmetry": 0.07, "Vzz_axis": "at 86° to its shortest bond (to V)", "isotope": "35Cl", "quadrupole_coupling_size_MHz": 22.2, "highest_NQR_line_MHz": 11.1}, "Cl2": {"Vzz_1e21_V_per_m2": -11.2, "asymmetry": 0.4, "Vzz_axis": "at 85° to its shortest bond (to V)", "isotope": "35Cl", "quadrupole_coupling_size_MHz": 22.2, "highest_NQR_line_MHz": 11.4}, "Cl3": {"Vzz_1e21_V_per_m2": -1.38, "asymmetry": 0.37, "Vzz_axis": "at 51° to its shortest bond (to V)", "isotope": "35Cl", "quadrupole_coupling_size_MHz": 2.72, "highest_NQR_line_MHz": 1.39}, "Cl4": {"Vzz_1e21_V_per_m2": -9.58, "asymmetry": 0.21, "Vzz_axis": "at 87° to its shortest bond (to V)", "isotope": "35Cl", "quadrupole_coupling_size_MHz": 18.9, "highest_NQR_line_MHz": 9.53}, "Cl5": {"Vzz_1e21_V_per_m2": -9.55, "asymmetry": 0.56, "Vzz_axis": "at 87° to its shortest bond (to V)", "isotope": "35Cl", "quadrupole_coupling_size_MHz": 18.9, "highest_NQR_line_MHz": 9.92}}}, "ground_state": {"method": "r²SCAN+U+rVV10", "program": "dft", "energy_above_hull_meV_per_atom": 29, "magnetic_order": "antiferromagnetic"}, "notes_on_the_results": {"notes": ["By Löwdin's projections, Cl1's p orbital along the axis of Vzz holds 1.92 electrons, and the two across it 1.75 each on average; Cl2's p orbital along the axis of Vzz holds 1.93 electrons, and the two across it 1.76 each on average; Cl4's p orbital along the axis of Vzz holds 1.90 electrons, and the two across it 1.76 each on average. These counts move charge from anions to cations, so they compare only between sites with like neighbours, and to about 0.03 electron. In our tests an imbalance of under 0.2 electron followed the gradient poorly.", "The remaining notes are on the crystal's structure and ground state.", "The crystal's relaxation began in space group P3m1 with 11 atoms in the primitive cell, and didn't keep that symmetry.", "The electrons with a U may settle in several states, and this is the lowest that a search found in this cell."]}, "run_times": {"this_property": ["r²SCAN+U+rVV10 single point with electric field gradients (22 atoms, 96 k-points, spin-polarised): 80 s on 16 vCPUs (AMD EPYC).", "r²SCAN+U+rVV10 single point (22 atoms, 96 k-points, spin-polarised): 3.3 min on 16 vCPUs (Intel Xeon).", "Together these used 74 vCPU-minutes."]}}